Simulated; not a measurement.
{"formula": "In3Ga2Sn3", "space_group": "P-1", "property": "electric field gradients and quadrupole couplings", "method": {"name": "r²SCAN", "program": "dft", "known_error": "In our tests on 74 crystals, 83 quadrupole couplings of various elements lay typically 10% from the measured ones, and within 25% four times in five, though small ones can be far off."}, "notes": ["The gradients are for atoms at rest. Vzz is the tensor's principal value of largest size. A coupling is the size of eQVzz/h, for the isotope's tabulated quadrupole moment Q (Stone, IAEA, INDC(NDS)-0833, 2021). A site's number counts its element's sites in the structure's order.", "Spin–orbit coupling is left out, which can move the gradients at and beside In and Sn. In our tests it moved some heavy elements' by next to nothing, and Bi's in Bi₂Se₃ by over half.", "The remaining notes are on the crystal's structure and ground state.", "r²SCAN puts grey tin, the reference for Sn, about 0.1 eV per atom too far below white tin, the metal (against the real difference in Mehl et al., arXiv:2010.07168). So a metal's formation energy can be about 0.1 eV too high for each Sn atom, as our fit to measured intermetallics also finds, with a wide scatter. That changes its energy above the hull only where elemental Sn is a competing phase."], "caution": "Some of these results are doubtful; see the notes after them.", "values": {"sites": {"In1": {"Vzz_1e21_V_per_m2": 11.6, "asymmetry": 0.6, "isotope": "115In", "quadrupole_coupling_size_MHz": 217, "highest_NQR_line_MHz": 35.0}, "In2": {"Vzz_1e21_V_per_m2": -5.57, "asymmetry": 0.5, "isotope": "115In", "quadrupole_coupling_size_MHz": 104, "highest_NQR_line_MHz": 17.0}, "Ga": {"Vzz_1e21_V_per_m2": -5.1, "asymmetry": 0.76, "Vzz_axis": "towards a neighbouring Ga", "isotope": "69Ga", "quadrupole_coupling_size_MHz": 21.1, "highest_NQR_line_MHz": 11.5}, "Sn1": {"Vzz_1e21_V_per_m2": 5.95, "asymmetry": 0.98}, "Sn2": {"Vzz_1e21_V_per_m2": 6.67, "asymmetry": 0.54}}}, "structure": {"cell": {"a": 4.257, "b": 4.364, "c": 11.144, "alpha": 94.75, "beta": 93.49, "gamma": 93.84}, "sites": [["In", "1a", 0, 0, 0], ["In", "2i", 0.0915, 0.5868, 0.2277], ["Ga", "2i", 0.2141, 0.3033, 0.5043], ["Sn", "1e", 0.5, 0.5, 0], ["Sn", "2i", 0.3759, 0.8907, 0.6758]], "relaxed_in": "r²SCAN", "starting_structure": "a calculated one from the Alexandria database"}, "ground_state": {"method": "r²SCAN", "program": "dft", "energy_above_hull_meV_per_atom": 118, "magnetic_order": "none"}, "notes_on_the_results": {"notes": ["By Löwdin's projections, Ga's p orbital along the axis of Vzz holds 0.69 electrons, and the two across it 0.60 each on average. These counts move charge from anions to cations, so they compare only between sites with like neighbours, and to about 0.03 electron. In our tests an imbalance of under 0.2 electron followed the gradient poorly.", "At In1, In2, Sn1 and Sn2, a coarser mesh of k-points may change the gradient by up to a quarter, or by 0.04 × 10²¹ V/m² where it is small.", "Where the asymmetry is near 1, Vzz's sign and axis say little.", "The remaining notes are on the crystal's structure and ground state.", "The crystal's relaxation moved far from the starting structure.", "Started from a learned potential's guess instead, DFT relaxes the crystal into another form, with space group P-1 and 24.95 Å³ per atom, which is 28 meV per atom lower, and which the energy above the hull doesn't count."]}, "run_times": {"this_property": ["r²SCAN single point with electric field gradients, 2 runs (8 atoms): 40 s (968 k-points) and 73 s (2,112 k-points) on 16 vCPUs (Intel Xeon).", "r²SCAN single point (8 atoms, 480 k-points): 33 s on 16 vCPUs (Intel Xeon).", "Together these used 39 vCPU-minutes."]}}